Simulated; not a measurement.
{"formula": "ThNF", "space_group": "R-3m", "property": "lattice thermal conductivity", "of": {"temperature_K": 600}, "method": {"name": "the phonons' Boltzmann equation with three-phonon, four-phonon and isotope scattering, and wave-like tunnelling between branches, on forces from r²SCAN", "program": "The DFT code, phono3py 4.13 and FourPhonon 1.3, with our own scripts for the force constants", "known_error": "In our test of r²SCAN near 300 K on 44 crystals that are bonded in three dimensions, it lay typically 13% above single crystals' measured values and 50% above polycrystals', and one in ten was off by a factor of 2."}, "notes": ["The crystal is taken as perfectly ordered, and any mixing of its elements on one kind of site, as in a solid solution, would usually lower the conductivity, and greatly if their masses differ widely.", "The conductivity is a mean over directions, for the perfect lattice as it is at 0 K, whether or not that survives to this temperature.", "The force constants were fitted to the forces in 124 randomly displaced supercells, with Born charges found by perturbation theory with r²SCAN.", "The strongest bonds set the cubic forces' share, which says little of a loosely held atom.", "The carriers' medians are weighted by the heat that each mode carries, and that of the free path needn't be the product of the other two. These medians follow whichever modes still carry the heat, so more scattering can raise them.", "The carriers' speed along a direction is only its part that way, and the figures that name no direction are of the mean.", "Branches are counted from the lowest at each wavevector.", "The phonons' mesh has 2,025 wavevectors, and a listed mode's share of the heat is that of all its equivalent wavevectors together. The modes nearest Γ also stand for the longer waves that the mesh misses, so their shares, and those of the lowest frequencies, depend on the mesh.", "Tunnelling between branches is in the conductivity, and is left out of the shares of the heat and of the medians.", "The grains' walls are taken to scatter every phonon. The values by axis within one grain have the bulk crystal's tunnelling.", "Wavevectors q are in the reciprocal axes of the conventional cell.", "The vibrations are calculated without spin–orbit coupling, which can shift them with such heavy atoms.", "The remaining notes are on the crystal's structure and ground state.", "The gap in r²SCAN is typically 20 to 30% too narrow, by our tests."], "structure": {"cell": {"a": 4.008, "c": 20.323}, "sites": [["Th", "6c", 0, 0, 0.2387], ["N", "6c", 0, 0, 0.1223], ["F", "6c", 0, 0, 0.3681]], "relaxed_in": "r²SCAN", "starting_structure": "a calculated one from the Materials Project"}, "values": {"conductivity_W_per_m_K": 4.1, "conductivity_by_axis_W_per_m_K": {"a": 5.0, "b": 5.0, "c": 2.4}, "isotopically_pure_conductivity_W_per_m_K": 4.1, "conductivity_in_100_nm_grains_W_per_m_K": 3.1, "conductivity_by_axis_within_one_100_nm_grain_W_per_m_K": {"a": 3.8, "b": 3.8, "c": 1.8}, "frequency_below_which_heat_is_carried_in_100_nm_grains_cm-1": {"50%": 81, "90%": 266}, "percent_of_heat_by_the_lowest_three_branches_in_100_nm_grains": 65, "lattice_thermal_diffusivity_mm2_per_s": 1.6, "isochoric_heat_capacity_MJ_per_m3_K": 2.51, "heat_carriers": {"median_free_path_nm": 17, "median_speed_km_per_s": 2.5, "median_lifetime_ps": 6.4, "percent_of_heat_capacity_that_carries_half_the_heat": 1.4}, "heat_carriers_along_the_best_direction": {"median_speed_km_per_s": 2.0, "median_lifetime_ps": 5.7, "percent_of_heat_capacity_that_carries_half_the_heat": 1.1}, "heat_carriers_along_the_worst_direction": {"median_speed_km_per_s": 1.7, "median_lifetime_ps": 11, "percent_of_heat_capacity_that_carries_half_the_heat": 0.41}, "frequency_below_which_heat_is_carried_cm-1": {"50%": 60, "90%": 182}, "percent_of_heat_by_frequency_cm-1": {"0 to 50": 43, "50 to 100": 27, "100 to 150": 17, "150 to 200": 4, "200 to 250": 2, "250 to 300": 1, "300 to 350": 1, "350 to 400": 1, "over 400": 4}, "percent_of_heat_by_branch": {"1": 25, "2": 25, "3": 24, "4": 6, "5": 9, "6": 2, "7 to 18": 10}, "modes_that_carry_the_most_heat": [{"branch": 3, "at": "q = (1/15, 0, 0)", "equivalent_wavevectors": 6, "frequency_cm-1": 33, "speed_km_per_s": 5.1, "lifetime_ps": 46, "percent_of_heat": 7.4}, {"branch": 1, "at": "q = (1/15, 0, 0)", "equivalent_wavevectors": 6, "frequency_cm-1": 17, "speed_km_per_s": 2.7, "lifetime_ps": 91, "percent_of_heat": 4.2}, {"branch": 3, "at": "q = (1/15, 0, 1/3)", "equivalent_wavevectors": 6, "frequency_cm-1": 43, "speed_km_per_s": 4.9, "lifetime_ps": 20, "percent_of_heat": 2.4}, {"branch": 2, "at": "q = (1/15, 0, 0)", "equivalent_wavevectors": 6, "frequency_cm-1": 17, "speed_km_per_s": 2.8, "lifetime_ps": 34, "percent_of_heat": 1.7}, {"branch": 1, "at": "q = (0, 1/15, 1/3)", "equivalent_wavevectors": 6, "frequency_cm-1": 23, "speed_km_per_s": 2.7, "lifetime_ps": 41, "percent_of_heat": 1.6}, {"branch": 3, "at": "q = (0, 1/15, 1/3)", "equivalent_wavevectors": 6, "frequency_cm-1": 40, "speed_km_per_s": 4.5, "lifetime_ps": 15, "percent_of_heat": 1.6}, {"branch": 2, "at": "q = (1/15, 1/15, 1/3)", "equivalent_wavevectors": 12, "frequency_cm-1": 34, "speed_km_per_s": 2.7, "lifetime_ps": 22, "percent_of_heat": 1.4}, {"branch": 2, "at": "q = (0, 1/15, 1/3)", "equivalent_wavevectors": 6, "frequency_cm-1": 24, "speed_km_per_s": 2.7, "lifetime_ps": 35, "percent_of_heat": 1.4}], "heat_capacity_weighted_anharmonic_linewidth_percent_of_frequency": 3.7, "cubic_forces_at_classical_thermal_displacements_percent_of_harmonic": 18, "four_phonon_percent_of_heat_carrying_phonons_scattering": 8, "tunnelling_percent_of_conductivity": 6}, "ground_state": {"method": "r²SCAN", "program": "dft", "energy_above_hull_meV_per_atom": 0, "magnetic_order": "none"}, "notes_on_the_results": {"notes": ["The conductivity would be 8% higher without four-phonon scattering, and unchanged in the relaxation-time approximation.", "Our own correction for the longest sound waves, which phono3py's mesh samples poorly, gives 10% of the conductivity.", "Tunnelling isn't calculated again for the mean values without four-phonon scattering, with one isotope of each element and in grains, but is held at 0.26 W/(m K).", "By the fitted force constants, the lowest optical mode at Γ is 99 cm⁻¹, moving the atoms mostly perpendicular to c, with 99% of its kinetic energy on Th; and the lowest mode of the waves that double the cell, at q = (0, 0, 3/2), is 46 cm⁻¹, moving the atoms mostly perpendicular to c, with 93% of its kinetic energy on Th.", "A separate calculation of its harmonic spectrum, by frozen waves, found no imaginary mode at its own wavevectors."]}, "run_times": {"this_property": ["Drawing of randomly displaced supercells: 1 s on 4 vCPUs (Intel Xeon).", "r²SCAN single point, 128 runs: from 7 s (18 atoms, 2×2×2 k-mesh) to 31 s (30 atoms, 15 k-points) on 4 vCPUs (AMD EPYC), summing to 31 min.", "r²SCAN DFPT permittivity and Born charges with their ground state (6 atoms, 196 k-points, further k-points of its own for the field's response): 18 s on 4 vCPUs (AMD EPYC).", "phono3py and FourPhonon, phonon Boltzmann transport with three-phonon scattering and randomly sampled four-phonon processes, after a fit of force constants to given forces (6 atoms, 2,025 three-phonon q-points): 3.5 min on 16 vCPUs (AMD EPYC).", "Together these used 3.0 vCPU-hours."]}}